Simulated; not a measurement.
{"formula": "Y3BiS6", "space_group": "P2_1/m", "property": "orbital make-up of the electronic states", "method": {"name": "r²SCAN, with Löwdin's projections of the states", "program": "our DFT code", "known_error": "In our tests on 61 crystals, our DFT code and VASP agreed within 0.05 eV on a centre and 1 point on a share nine times in ten, but another choice of orbitals often changes a share by 10 to 60% of itself, and typically moves a centre by 0.1 eV, or by 0.3 for an early metal's d and 0.7 for a metal's p."}, "notes": ["Our DFT code projects the states on free atoms' orbitals, made orthogonal by Löwdin's method, and our own script averages over energy, so counts and shares are approximate.", "A shell's centre is the mean energy of the middle 80% of its filled states, over all its element's atoms, and its marks are the means around their 10% and 90% points. Its count includes its share of the bonds, so a formally empty shell has one too.", "Energies are from the valence-band top, and states are counted down to −17 eV. A shell may have gaps between its marks, so its centre is a mean and needn't be a level. Weight in a distant band can pull a mark far out, and the centre too.", "The shares of the highest filled and the lowest empty state are means over any states that are degenerate with them. Those within 0.3 eV can differ, since a flatter band nearby can outweigh that state.", "The rest of the states lies in shells that aren't named, such as most elements' outer s, or in no orbital, as between the atoms. Most metals' empty p shells aren't projected on, so their neighbours' counts and shares take in part of that weight.", "The d shell of Y is wide enough to take in part of the neighbours' states, so its weight in the filled states can be too high.", "These states are calculated without spin–orbit coupling, which would split Bi 6p.", "The remaining notes are on the crystal's structure and ground state.", "Without spin–orbit coupling, the gap in r²SCAN of a compound of Pb, Bi or Po can be far wider than the real one, as it is in PbTe and Bi₂Te₃.", "With spin–orbit coupling a gap in r²SCAN is usually too narrow, so it needn't be nearer the real one than the gap without."], "structure": {"cell": {"a": 11.159, "b": 4.013, "c": 11.349, "beta": 108.99}, "sites": [["Y", "2e", 0.0684, 0.25, 0.1665], ["Y", "2e", 0.3387, 0.25, 0.9179], ["Y", "2e", 0.8288, 0.25, 0.5026], ["Bi", "2e", 0.472, 0.25, 0.3146], ["S", "2e", 0.0188, 0.25, 0.3855], ["S", "2e", 0.1027, 0.25, 0.9366], ["S", "2e", 0.3868, 0.25, 0.5341], ["S", "2e", 0.581, 0.25, 0.9098], ["S", "2e", 0.6949, 0.25, 0.2535], ["S", "2e", 0.7668, 0.25, 0.7218]], "relaxed_in": "r²SCAN", "starting_structure": "a calculated one from the Alexandria database"}, "values": {"filled_shells": {"Y 4d": {"electrons_per_atom": 1.7, "centre_eV": null, "lower_mark_eV": null, "upper_mark_eV": -0.9}, "Bi 6s": {"electrons_per_atom": 2.0, "centre_eV": -9.9, "lower_mark_eV": -13.1, "upper_mark_eV": -3.9}, "Bi 6p": {"electrons_per_atom": 2.1, "centre_eV": null, "lower_mark_eV": null, "upper_mark_eV": -1.5}, "S 3p": {"electrons_per_atom": 4.8, "centre_eV": -1.8, "lower_mark_eV": -3.5, "upper_mark_eV": -0.6}}, "shares_within_0.3_eV_of_the_valence_band_top_percent": {"S 3p": 91, "Y 4d": 5, "Bi 6p": 1, "Bi 6s": 1, "the rest": 2}, "shares_within_0.3_eV_of_the_conduction_band_bottom_percent": {"Bi 6p": 37, "Y 4d": 31, "S 3p": 18, "the rest": 14}, "shares_of_the_highest_filled_state_percent": {"S 3p": 94, "Y 4d": 2, "Bi 6s": 1, "Bi 6p": 1, "the rest": 2}, "shares_of_the_lowest_empty_state_percent": {"Y 4d": 37, "Bi 6p": 34, "S 3p": 15, "the rest": 14}}, "ground_state": {"method": "r²SCAN", "program": "our DFT code", "energy_above_hull_meV_per_atom": 24, "magnetic_order": "none"}, "notes_on_the_results": {"notes": ["Part of Y 4d lies far down, among the s bands, which pull its lower mark down to −11.5 eV, and can pull its centre too, which comes out at −3.17 eV, so neither is given as a value.", "Part of Bi 6p lies far down, among the s bands, which pull its lower mark down to −11.2 eV, and can pull its centre too, which comes out at −3.97 eV, so neither is given as a value."]}, "run_times": {"this_property": ["Our DFT code, r²SCAN single point with density of states (20 atoms, 54 k-points, 504-point k-mesh for the density of states): 53 s on 16 vCPUs (AMD EPYC)."]}}